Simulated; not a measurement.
{"formula": "Ni2RuAl3", "space_group": "P4/mmm", "property": "orbital make-up of the electronic states", "method": {"name": "r²SCAN, with Löwdin's projections of the states", "program": "our DFT code", "known_error": "In our tests on 61 crystals, our DFT code and VASP agreed within 0.05 eV on a centre and 1 point on a share nine times in ten, but another choice of orbitals often changes a share by 10 to 60% of itself, and typically moves a centre by 0.1 eV, or by 0.3 for an early metal's d and 0.7 for a metal's p."}, "notes": ["Our DFT code projects the states on free atoms' orbitals, made orthogonal by Löwdin's method, and our own script averages over energy, so counts and shares are approximate.", "A shell's centre is the mean energy of the middle 80% of its filled states, over all its element's atoms, and its marks are the means around their 10% and 90% points. Its count includes its share of the bonds, so a formally empty shell has one too.", "Energies are from the Fermi level, and states are counted down to −12 eV, or −17 for Al 3p. A shell may have gaps between its marks, so its centre is a mean and needn't be a level. Weight in a distant band can pull a mark far out, and the centre too.", "Densities of states are of both spins, and are converged to about 5%, except beside narrow peaks and in dips. Those at the Fermi level are averaged over about 0.1 eV, so beside a steep edge they take in its tail.", "The rest of the states lies in shells that aren't named, such as most elements' outer s, or in no orbital, as between the atoms. Most metals' empty p shells aren't projected on, so their neighbours' counts and shares take in part of that weight."], "structure": {"cell": {"a": 2.969, "c": 8.393}, "sites": [["Ni", "2g", 0, 0, 0.3412], ["Ru", "1a", 0, 0, 0], ["Al", "1d", 0.5, 0.5, 0.5], ["Al", "2h", 0.5, 0.5, 0.1685]], "relaxed_in": "r²SCAN", "starting_structure": "a calculated one from the Alexandria database"}, "values": {"filled_shells": {"Ni 3d": {"electrons_per_atom": 8.9, "centre_eV": -2.36, "lower_mark_eV": -4.0, "upper_mark_eV": -1.2}, "Ru 4d": {"electrons_per_atom": 7.7, "centre_eV": -2.48, "lower_mark_eV": -5.3, "upper_mark_eV": -0.8}, "Al 3p": {"electrons_per_atom": 2.2, "centre_eV": -4.35, "lower_mark_eV": -8.1, "upper_mark_eV": -1.3}}, "states_at_the_fermi_level_per_eV_per_atom": 0.32, "mean_states_per_eV_per_atom_in_ranges_from_the_fermi_level": {"−1.5 to 0 eV": 0.65, "−0.3 to 0 eV": 0.36, "0 to 0.3 eV": 0.32, "0 to 1.5 eV": 0.27}, "shares_at_the_fermi_level_percent": {"Ni 3d": 38, "Al 3p": 29, "Ru 4d": 21, "the rest": 12}, "states_at_the_fermi_level_per_eV_per_atom_of_its_element": {"Ni 3d": 0.36, "Ru 4d": 0.41, "Al 3p": 0.19}}, "ground_state": {"method": "r²SCAN", "program": "our DFT code", "energy_above_hull_meV_per_atom": 33, "magnetic_order": "none"}, "notes_on_the_results": {"notes": ["Within 1.5 eV of the Fermi level the density of states, per eV and atom and averaged over about 0.1 eV, is highest (1.04) at −0.90 eV. Within 1.5 eV of the Fermi level it is lowest (0.17) at the upper end of that range."]}, "run_times": {"this_property": ["Our DFT code, r²SCAN single point with density of states (6 atoms, 720 k-points, 3,872-point k-mesh for the density of states): 24 s on 4 vCPUs (AMD EPYC)."]}}